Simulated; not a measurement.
{"formula": "BeGa2I4", "space_group": "Cm", "property": "electric field gradients and quadrupole couplings", "method": {"name": "r²SCAN+rVV10", "program": "dft", "known_error": "In our tests on 74 crystals, 83 quadrupole couplings of various elements lay typically 10% from the measured ones, and within 25% four times in five, though small ones can be far off."}, "notes": ["The gradients are for atoms at rest. Vzz is the tensor's principal value of largest size. A coupling is the size of eQVzz/h, for the isotope's tabulated quadrupole moment Q (Stone, IAEA, INDC(NDS)-0833, 2021). A site's number counts its element's sites in the structure's order.", "Spin–orbit coupling is left out, which can move the gradients at and beside I. In our tests it moved some heavy elements' by next to nothing, and Bi's in Bi₂Se₃ by over half.", "The remaining notes are on the crystal's structure and ground state.", "The gap of a halide in r²SCAN+rVV10 is typically 25 to 35% too narrow, by our tests."], "caution": "The crystal's structure or ground state is in some doubt; see the notes after the results.", "values": {"sites": {"Be": {"Vzz_1e21_V_per_m2": -0.17, "asymmetry": 0.74, "isotope": "9Be", "quadrupole_coupling_size_MHz": 0.218, "highest_NQR_line_MHz": 0.118}, "Ga": {"Vzz_1e21_V_per_m2": 2.38, "asymmetry": 0.79, "isotope": "69Ga", "quadrupole_coupling_size_MHz": 9.84, "highest_NQR_line_MHz": 5.41}, "I1": {"Vzz_1e21_V_per_m2": 15.4, "asymmetry": 0.59, "Vzz_axis": "towards a neighbouring Be", "isotope": "127I", "quadrupole_coupling_size_MHz": 257, "highest_NQR_line_MHz": 72.8}, "I2": {"Vzz_1e21_V_per_m2": 30.9, "asymmetry": 0.34, "Vzz_axis": "towards a neighbouring Be", "isotope": "127I", "quadrupole_coupling_size_MHz": 515, "highest_NQR_line_MHz": 151}, "I3": {"Vzz_1e21_V_per_m2": 25.8, "asymmetry": 0.59, "Vzz_axis": "towards a neighbouring Be", "isotope": "127I", "quadrupole_coupling_size_MHz": 428, "highest_NQR_line_MHz": 121}}}, "structure": {"cell": {"a": 9.223, "b": 8.288, "c": 6.713, "beta": 110.69}, "sites": [["Be", "2a", 0, 0, 0], ["Ga", "4b", 0.1426, 0.2834, 0.4412], ["I", "2a", 0.2697, 0, 0.2522], ["I", "2a", 0.8518, 0, 0.2372], ["I", "4b", 0.4582, 0.2507, 0.811]], "relaxed_in": "r²SCAN+rVV10", "starting_structure": "a calculated one from the Alexandria database"}, "ground_state": {"method": "r²SCAN+rVV10", "program": "dft", "energy_above_hull_meV_per_atom": 102, "magnetic_order": "none"}, "notes_on_the_results": {"notes": ["By Löwdin's projections, I1's p orbital along the axis of Vzz holds 1.59 electrons, and the two across it 1.73 each on average; I2's p orbital along the axis of Vzz holds 1.52 electrons, and the two across it 1.80 each on average; I3's p orbital along the axis of Vzz holds 1.55 electrons, and the two across it 1.79 each on average. These counts move charge from anions to cations, so they compare only between sites with like neighbours, and to about 0.03 electron. In our tests such counts followed large changes of a gradient, but not always those of about 10%.", "The remaining notes are on the crystal's structure and ground state.", "The crystal's relaxation moved far from the starting structure."]}, "run_times": {"this_property": ["r²SCAN+rVV10 single point with electric field gradients (7 atoms, 180 k-points): 44 s on 4 vCPUs (Intel Xeon).", "r²SCAN+rVV10 single point (7 atoms, 180 k-points): 51 s on 4 vCPUs (Intel Xeon).", "Together these used 6.3 vCPU-minutes."]}}